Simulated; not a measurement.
{"material": "amorphous SiO₂/largely crystalline HfO₂ with an oxide layer of 50% V and 50% W", "family": "dipole layers between amorphous silica and largely crystalline hafnia", "design": {"dopant": "V", "codopant": "W", "share": 50}, "added_cations_1e14_per_cm2": {"V": 3.63, "W": 3.63}, "method": "Learned potentials made this structure. NEP89 quenched the two films, and PET-MAD relaxed them, and then, with every mass set to 25 u, melted the middle of the stack at 5000 K, held it at 3200 K for 4.5 ps, cooled it to 1400 K in 9 ps and then to 100 K, and relaxed it. r²SCAN at 500 eV (PAW, Γ point, dipole correction) then relaxed it for up to 12 steps, towards 0.12 eV/Å. Atoms tagged 0 stayed where the potentials put them, and those tagged 2 moved as one body. The undoped stacks' and crystalline oxides' values were calculated beforehand in the DFT code, with the same PAW files. A threshold shift is the vacuum step of a blank, which is the same stack with a layer of HfO₂, less this stack's. Each film's order is measured by the strongest Bragg peak of its outermost 12 cations, which is 1 in a perfect crystal. With only that many atoms, even a glass has a sizeable peak by chance. They are mostly atoms that are held during the melt, so either film can be less ordered nearer the layer. A cell counts only if a chain of bonds to oxygen joins the silica to the hafnia. By our own rule, a bond is within 1.25 times the sum of two covalent radii, or 3.1 Å for Ag, Cd, Hg, Tl, Pb, Bi and Po. This test wasn't applied to the blank's cells, or to those of the check against measurements.", "check_against_measurements": "This method missed its check: for six elements, differences between mean shifts were 0.32 V off, where 0.25 was allowed and predicting no change gives 0.44. That supports a large change's direction, and not its size. The other quantities are unchecked. No measured shift was compared for V. No measured shift was compared for W.", "limits": "There is no silicon channel, gate metal or fixed charge, and the layer was put at the interface by hand. The potentials have no explicit long-range electrostatics. PET-MAD's energies favour large dipoles more than r²SCAN's do, so it probably exaggerates differences between layers. The slab's free faces can set its gap. The melt's height is fixed by an assumed volume for each oxide, which the added thickness mostly repeats.", "zero_of_the_shifts": "The blank only adds HfO₂ to HfO₂, which should shift nothing, yet its vacuum step lies 0.26 ± 0.05 V from that of the stack with no layer, for an unknown cause. So the zero of these shifts is unsure by about that much, and those from the blank were mostly more negative than the measured ones. This layer's mean shift is negative from the blank and positive from the stack with no layer, so the calculation doesn't show which way it moves a threshold.", "threshold_shift_of_all_cells_V": {"mean": -0.227, "standard_error": 0.069, "cells": 107, "mean_from_the_stack_with_no_layer": 0.031}, "r2SCAN": {"vacuum_step_hafnia_less_silica_eV": -0.97, "slab_gap_eV": 2.115, "highest_filled_state_shares": {"O": 0.95, "Si": 0.0, "Hf": 0.05, "V": 0.0, "W": 0.0}, "lowest_empty_state_shares": {"O": 0.28, "Si": 0.0, "Hf": 0.0, "V": 0.6, "W": 0.11}, "threshold_shift_V": -0.325, "largest_force_left_eV_per_angstrom": 0.057, "dopants": {"V": {"effective_coordination_number": 3.61, "oxygen_bond_angstrom": 1.709, "share_of_its_oxygens_on_Si": 0.07, "share_of_its_oxygens_on_Hf": 0.33}, "W": {"effective_coordination_number": 4.59, "oxygen_bond_angstrom": 1.846, "share_of_its_oxygens_on_Si": 0.05, "share_of_its_oxygens_on_Hf": 0.55}}, "strongest_Bragg_peak_of_the_outermost": {"Hf": 1.0, "Si": 0.58}, "fewest_bonds_to_cut_to_part_the_films": 2, "Si_O_Si_bridges": 47, "oxygens_on_one_Si": 2, "O_O_bonds": 0}, "structure_from_the_learned_potentials": {"cell_angstrom": [10.5, 10.5, 30.0], "elements": "O O Si O O O O Si O O O Si O O O Si O Si Si O O O O O O O Si O Si Si O O O Si O O Si O Si O Si O O O O Si O O Si O Si O O O O Si O O Si O O Si Si O O Si Si O Si Si O O O O Hf O O O O O O O O O Hf Hf O Hf Hf O O Hf O Hf O O O Hf O Hf Hf O O O O O O Hf Hf O O O Hf Hf O O Hf O Hf O O Hf O O O Hf O O O O Hf Hf O Hf O O O Hf O O O O Hf Hf O O O O O V O V O O O O O W O W O V O W O O V O O W O O O O", "tags": "100010011000011001001011001001101010111110011001111100111000010011110011221211122212221211122112112121212221221112121211222212211112221121112121111111111111111111111111111111", "positions_angstrom": [[6.41, 9.046, 9.706], [10.329, 9.98, 5.265], [3.38, 1.358, 5.968], [6.757, 5.049, 8.162], [0.596, 9.22, 9.805], [6.169, 8.656, 5.464], [4.841, 9.188, 7.647], [3.512, 9.131, 11.577], [5.387, 5.351, 12.612], [3.032, 5.545, 5.04], [8.821, 7.913, 5.341], [7.364, 7.682, 6.008], [7.902, 3.769, 6.193], [8.446, 7.361, 9.893], [3.484, 1.932, 10.329], [0.332, 0.782, 6.083], [10.494, 8.426, 7.373], [4.301, 2.037, 8.94], [10.331, 9.633, 8.462], [9.469, 2.91, 8.189], [9.27, 3.7, 10.601], [4.723, 3.605, 8.789], [5.255, 6.089, 10.141], [5.447, 0.88, 9.094], [10.488, 4.592, 6.485], [1.016, 7.548, 5.074], [10.338, 3.321, 9.484], [3.54, 8.05, 5.702], [9.413, 3.357, 6.628], [5.486, 6.703, 11.681], [1.138, 7.232, 19.256], [0.295, 0.471, 7.687], [0.637, 2.146, 10.276], [10.304, 8.426, 5.743], [6.908, 7.485, 11.97], [1.853, 0.997, 5.647], [0.456, 9.145, 11.425], [9.73, 8.169, 11.945], [3.606, 1.658, 11.927], [7.338, 3.482, 12.706], [0.634, 1.692, 11.845], [9.912, 2.078, 5.761], [6.963, 6.157, 5.704], [6.745, 4.042, 10.461], [0.847, 4.511, 8.965], [3.625, 4.202, 5.806], [1.872, 6.428, 7.205], [1.959, 8.746, 11.897], [7.76, 8.518, 9.007], [3.799, 9.399, 9.992], [5.78, 4.722, 9.388], [0.172, 0.146, 11.956], [3.558, 1.579, 7.575], [3.666, 2.724, 5.116], [4.709, 2.687, 12.565], [5.102, 9.781, 9.113], [3.925, 0.08, 12.252], [4.324, 0.111, 5.501], [2.386, 6.914, 5.721], [5.187, 4.408, 6.173], [7.48, 7.823, 7.608], [8.458, 7.214, 11.505], [4.714, 9.126, 6.046], [2.556, 3.998, 7.029], [4.369, 7.823, 12.005], [8.03, 4.227, 11.429], [5.762, 3.825, 13.055], [2.104, 1.954, 12.476], [6.7, 4.818, 6.55], [1.29, 4.928, 7.441], [8.599, 5.662, 11.905], [8.755, 9.785, 8.837], [6.407, 5.718, 24.896], [1.157, 8.472, 23.135], [2.965, 3.244, 19.538], [1.148, 5.744, 22.944], [1.145, 7.884, 15.556], [3.02, 8.439, 17.527], [9.918, 9.904, 21.241], [4.66, 8.474, 23.124], [4.659, 0.498, 22.939], [6.407, 0.468, 24.891], [1.012, 4.261, 19.585], [2.904, 5.719, 24.89], [9.909, 9.592, 23.433], [8.155, 1.755, 24.528], [1.649, 1.662, 19.014], [8.156, 7.004, 24.526], [1.261, 0.644, 20.779], [10.091, 3.137, 17.902], [6.761, 3.421, 17.439], [4.657, 1.756, 24.522], [4.655, 3.222, 23.133], [4.665, 0.703, 20.815], [6.422, 4.574, 21.222], [9.906, 8.156, 24.96], [6.35, 7.119, 21.021], [8.137, 0.674, 20.813], [6.404, 8.159, 24.948], [4.626, 5.906, 20.8], [4.656, 7.008, 24.517], [2.544, 4.697, 14.884], [6.404, 2.909, 24.957], [4.639, 9.727, 19.46], [1.152, 3.219, 23.133], [9.904, 5.714, 24.896], [8.162, 8.468, 23.135], [9.886, 8.525, 19.602], [9.902, 4.338, 23.426], [9.903, 2.907, 24.953], [8.15, 2.208, 19.421], [1.2, 9.69, 19.344], [8.124, 6.052, 20.838], [2.903, 4.34, 23.426], [9.905, 7.107, 21.104], [2.91, 8.158, 24.947], [2.913, 8.48, 19.691], [9.91, 0.466, 24.905], [0.944, 1.731, 17.164], [4.65, 4.52, 19.317], [2.904, 2.908, 24.953], [2.91, 9.591, 23.422], [8.162, 0.493, 22.948], [4.658, 5.744, 22.94], [6.384, 1.838, 21.063], [1.155, 1.755, 24.525], [2.911, 0.467, 24.89], [2.925, 4.569, 21.228], [0.486, 5.586, 16.532], [6.459, 9.843, 21.275], [6.31, 3.259, 19.586], [6.406, 4.34, 23.427], [8.153, 3.215, 23.133], [1.153, 7.006, 24.524], [9.79, 4.587, 21.276], [4.561, 7.205, 19.204], [8.154, 5.743, 22.944], [1.142, 5.923, 20.815], [2.892, 7.069, 21.135], [2.878, 9.833, 21.302], [1.152, 0.497, 22.944], [8.167, 7.354, 19.262], [6.413, 9.591, 23.422], [6.413, 8.546, 19.539], [5.983, 8.261, 17.48], [10.032, 2.489, 12.776], [9.073, 8.197, 15.253], [8.358, 5.6, 15.956], [5.798, 5.741, 16.572], [2.124, 4.839, 16.399], [4.387, 7.743, 15.294], [9.934, 6.553, 15.457], [10.217, 6.015, 14.023], [2.93, 1.879, 21.092], [9.666, 0.728, 17.139], [0.482, 2.491, 15.272], [4.675, 2.052, 19.224], [8.954, 9.884, 16.092], [10.088, 1.972, 20.769], [6.947, 4.455, 16.041], [9.213, 0.461, 14.56], [1.365, 8.814, 16.879], [8.127, 9.828, 19.342], [9.674, 3.431, 19.609], [1.559, 10.414, 16.354], [2.384, 3.294, 17.279], [9.565, 2.205, 14.452], [3.245, 5.892, 17.19], [5.826, 3.84, 14.694], [4.582, 7.284, 16.915], [7.306, 10.071, 16.391], [8.351, 3.118, 15.164], [10.11, 8.766, 17.454], [8.257, 4.636, 19.325]]}, "structure_after_r2SCAN": {"cell_angstrom": [10.5, 10.5, 30.0], "elements": "O O Si O O O O Si O O O Si O O O Si O Si Si O O O O O O O Si O Si Si O O O Si O O Si O Si O Si O O O O Si O O Si O Si O O O O Si O O Si O O Si Si O O Si Si O Si Si O O O O Hf O O O O O O O O O Hf Hf O Hf Hf O O Hf O Hf O O O Hf O Hf Hf O O O O O O Hf Hf O O O Hf Hf O O Hf O Hf O O Hf O O O Hf O O O O Hf Hf O Hf O O O Hf O O O O Hf Hf O O O O O V O V O O O O O W O W O V O W O O V O O W O O O O", "tags": "100010011000011001001011001001101010111110011001111100111000010011110011221211122212221211122112112121212221221112121211222212211112221121112121111111111111111111111111111111", "positions_angstrom": [[6.422, 9.033, 9.712], [10.329, 9.98, 5.265], [3.38, 1.358, 5.968], [6.757, 5.049, 8.162], [0.61, 9.202, 9.792], [6.169, 8.656, 5.464], [4.841, 9.188, 7.647], [3.55, 9.096, 11.589], [5.426, 5.312, 12.681], [3.032, 5.545, 5.04], [8.821, 7.913, 5.341], [7.364, 7.682, 6.008], [7.902, 3.769, 6.193], [8.446, 7.341, 9.895], [3.541, 1.921, 10.359], [0.332, 0.782, 6.083], [10.494, 8.426, 7.373], [4.314, 2.03, 8.942], [10.331, 9.633, 8.462], [9.469, 2.91, 8.189], [9.291, 3.67, 10.631], [4.723, 3.605, 8.789], [5.28, 6.046, 10.192], [5.458, 0.867, 9.08], [10.488, 4.592, 6.485], [1.016, 7.548, 5.074], [10.345, 3.306, 9.495], [3.54, 8.05, 5.702], [9.413, 3.357, 6.628], [5.511, 6.656, 11.731], [1.304, 6.894, 19.452], [0.295, 0.471, 7.687], [0.646, 2.138, 10.305], [10.304, 8.426, 5.743], [6.932, 7.451, 11.991], [1.853, 0.997, 5.647], [0.488, 9.106, 11.41], [9.764, 8.128, 11.934], [3.655, 1.629, 11.958], [7.369, 3.463, 12.732], [0.666, 1.648, 11.867], [9.912, 2.078, 5.761], [6.963, 6.157, 5.704], [6.774, 4.003, 10.46], [0.848, 4.5, 8.965], [3.625, 4.202, 5.806], [1.872, 6.428, 7.205], [1.992, 8.714, 11.883], [7.768, 8.504, 9.012], [3.831, 9.368, 10.007], [5.8, 4.699, 9.402], [0.204, 0.102, 11.942], [3.558, 1.579, 7.575], [3.666, 2.724, 5.116], [4.75, 2.647, 12.635], [5.119, 9.768, 9.114], [3.971, 0.044, 12.266], [4.324, 0.111, 5.501], [2.386, 6.914, 5.721], [5.187, 4.408, 6.173], [7.48, 7.823, 7.608], [8.478, 7.186, 11.506], [4.714, 9.126, 6.046], [2.556, 3.998, 7.029], [4.394, 7.785, 12.043], [8.044, 4.198, 11.447], [5.806, 3.786, 13.144], [2.142, 1.899, 12.487], [6.7, 4.818, 6.55], [1.29, 4.928, 7.441], [8.621, 5.638, 11.914], [8.759, 9.776, 8.847], [6.564, 5.364, 25.087], [1.314, 8.118, 23.326], [3.115, 2.912, 19.73], [1.306, 5.39, 23.135], [1.324, 7.647, 15.764], [3.191, 8.142, 17.732], [10.091, 9.561, 21.418], [4.818, 8.12, 23.315], [4.817, 0.145, 23.13], [6.564, 0.114, 25.082], [1.167, 3.938, 19.784], [3.062, 5.366, 25.081], [10.067, 9.238, 23.624], [8.312, 1.401, 24.719], [1.765, 1.35, 19.178], [8.313, 6.65, 24.717], [1.411, 0.298, 20.953], [10.232, 2.856, 18.065], [6.909, 3.213, 17.557], [4.814, 1.403, 24.713], [4.813, 2.869, 23.324], [4.816, 0.372, 21.012], [6.588, 4.225, 21.383], [10.064, 7.803, 25.151], [6.511, 6.777, 21.232], [8.3, 0.355, 21.001], [6.562, 7.805, 25.138], [4.796, 5.562, 20.984], [4.814, 6.655, 24.708], [2.78, 4.328, 15.008], [6.562, 2.555, 25.148], [4.796, 9.396, 19.675], [1.31, 2.866, 23.324], [10.061, 5.361, 25.087], [8.32, 8.115, 23.326], [10.046, 8.187, 19.794], [10.059, 3.985, 23.617], [10.061, 2.553, 25.144], [8.299, 1.896, 19.598], [1.38, 9.355, 19.498], [8.283, 5.712, 21.036], [3.06, 3.986, 23.617], [10.066, 6.768, 21.294], [3.067, 7.804, 25.138], [3.087, 8.135, 19.894], [10.067, 0.112, 25.096], [1.103, 1.488, 17.323], [4.794, 4.189, 19.488], [3.061, 2.554, 25.144], [3.067, 9.237, 23.613], [8.32, 0.139, 23.139], [4.815, 5.39, 23.131], [6.536, 1.503, 21.231], [1.312, 1.401, 24.716], [3.068, 0.113, 25.08], [3.089, 4.221, 21.413], [0.724, 5.315, 16.595], [6.624, 9.511, 21.47], [6.453, 2.918, 19.744], [6.564, 3.986, 23.618], [8.31, 2.862, 23.324], [1.311, 6.652, 24.715], [9.941, 4.234, 21.466], [4.741, 6.873, 19.39], [8.311, 5.389, 23.135], [1.307, 5.59, 21.017], [3.06, 6.721, 21.331], [3.022, 9.49, 21.49], [1.309, 0.143, 23.135], [8.323, 7.03, 19.466], [6.57, 9.238, 23.613], [6.581, 8.221, 19.768], [6.134, 8.062, 17.702], [10.083, 2.37, 12.881], [9.283, 7.938, 15.398], [8.585, 5.318, 16.068], [6.036, 5.585, 16.71], [2.358, 4.557, 16.515], [4.598, 7.595, 15.474], [10.137, 6.3, 15.571], [10.409, 5.827, 14.11], [3.068, 1.538, 21.267], [9.831, 0.437, 17.314], [0.558, 2.252, 15.422], [4.822, 1.715, 19.41], [9.142, 9.635, 16.231], [10.236, 1.63, 20.943], [7.114, 4.247, 16.156], [9.374, 0.23, 14.687], [1.531, 8.554, 17.106], [8.294, 9.515, 19.535], [9.834, 3.108, 19.786], [1.73, 10.15, 16.571], [2.538, 3.029, 17.447], [9.668, 1.977, 14.553], [3.492, 5.608, 17.268], [5.936, 3.766, 14.783], [4.775, 7.076, 17.078], [7.495, 9.784, 16.525], [8.41, 2.862, 15.228], [10.276, 8.477, 17.633], [8.454, 4.33, 19.491]]}, "notes_on_the_results": {"note": "This is one small cell. Its step scatters from cell to cell by 0.6 to 1.2 V, depending on the layer, so only the mean of many is a prediction. A state's shares are as the DFT code divides it among the atoms, and another division would give other shares. In 26 of the 107 cells in the mean, cutting 3 bonds or fewer would part the two films. The other 81 have a mean shift of −0.27 ± 0.08 V."}, "run_times": ["melt and quench of 2 cells with the learned potential PET-MAD, 64 runs (174 atoms): 2,150 to 5,982 s each on 4 vCPUs (AMD EPYC, Intel Xeon).", "r²SCAN relaxation, 128 runs (174 atoms): 134 to 1,128 s each on 16 vCPUs (AMD EPYC, Intel Xeon).", "HSE06 single point (174 atoms): 727 s on 16 vCPUs (AMD EPYC)."]}